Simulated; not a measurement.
{"formula": "CaMnO3", "space_group": "Pnma", "property": "surface energy and band edges", "of": {"face": "(0 0 1)", "termination": "2 O, with O at 0.74 Å beneath it as cut"}, "method": {"name": "r²SCAN+U (U = 1.7 eV on Mn) on a slab, with HSE06 for the band edges that are marked so", "program": "dft", "known_error": "Magnets with a gap are untested, and on ten faces of other crystals ionisation energies were on average 0.8 eV too low in r²SCAN and 0.4 eV off in HSE06, and up to 1.7 and 1.1 too low. No slab in those tests had a U."}, "notes": ["Those differ slightly, which adds to the error of any difference between the runs, and can by itself fail a check.", "The slab was started in the crystal's magnetic order, and no other was tried at the face.", "The band edges are the crystal's own, and leave out the face's states in the gap.", "The moments are sizes, for each element's outermost atoms, however deep those lie. Each is within a sphere whose radius is about 0.4 of its atom's shortest bond, so a change in that bond at the face changes the value by that alone.", "The cut breaks 15.3 Ca–O (2.31 to 2.54 Å) and 10.2 Mn–O (1.90 Å) bonds per nm², besides 5.1 Ca–O (2.96 Å) contacts, for the two new faces together.", "With a U, the d or f electrons at a face may have several states, and no other was sought.", "The slab is bare and stoichiometric. A learned potential (PET-OMat) chose its cut and starting positions, from which r²SCAN+U relaxed it, with its middle held. A reconstruction may have been missed.", "The remaining notes are on the crystal's structure and ground state.", "In our tests on oxides, the gap in r²SCAN with a U missed measured ones by 0.5 eV on average, and was about as often too wide as too narrow.", "r²SCAN+U can choose the wrong magnetic order, or give one to a crystal that really has none."], "structure": {"cell": {"a": 5.281, "b": 7.433, "c": 5.248}, "sites": [["Ca", "4c", 0.0381, 0.25, 0.4929], ["Mn", "4a", 0, 0, 0], ["O", "4c", 0.4879, 0.25, 0.5697], ["O", "8d", 0.2121, 0.5361, 0.7112]], "relaxed_in": "r²SCAN+U (U = 1.7 eV on Mn)", "starting_structure": "a calculated one from the Materials Project", "slab": {"atoms": 60, "thickness_A": 15.7, "surface_cell": {"a": 5.28, "b": 7.43, "gamma": 90.0}}}, "values": {"surface_energy_J_per_m2": 1.41, "ionisation_energy_eV": 6.65, "electron_affinity_eV": 5.08, "ionisation_energy_hse06_eV": 7.34, "electron_affinity_hse06_eV": 4.79, "gap_at_face_eV": 1.27, "filled_surface_states_above_valence_top_eV": 0.3, "tensile_surface_stress_averaged_over_directions_N_per_m": 0.7, "outer_atoms_move_out_from_slab_middle_A": {"O": -0.15}, "moment_within_spheres_of_topmost_atoms_μB": {"Mn": 2.34}, "their_moment_within_spheres_in_the_crystal_μB": {"Mn": 2.53}}, "ground_state": {"method": "r²SCAN+U", "program": "dft", "energy_above_hull_meV_per_atom": 12, "magnetic_order": "antiferromagnetic"}, "run_times": {"this_property": ["The learned potential PET-OMat, first guess at the structure, which DFT may not use (20 atoms): 11 s on 4 vCPUs (AMD EPYC).", "The learned potential PET-OMat, screening and relaxations of candidate slabs, 5 runs: from 75 s (at most 96 atoms, 1 face) to 6.5 min (at most 200 atoms, 2 faces) on 16 vCPUs, summing to 15 min.", "r²SCAN+U relaxation in a fixed cell, 6 runs (spin-polarised, cell with vacuum): from 64 s (40 atoms, 12 k-points, 5 steps) to 2.9 min (60 atoms, 25 k-points, 5 steps) on 16 vCPUs (AMD EPYC), summing to 11 min.", "r²SCAN+U single point, 10 runs (spin-polarised): from 22 s (20 atoms, 180 k-points) to 1.9 min (60 atoms, 36 k-points, cell with vacuum) on 16 vCPUs, summing to 9.7 min.", "r²SCAN+U single point, 3 runs (20 atoms, spin-polarised): from 21 s to 24 s (both of those: 60 k-points) on 4 vCPUs (AMD EPYC), summing to 66 s.", "r²SCAN+U single point with band energies, 3 runs (60 atoms, spin-polarised, cell with vacuum): from 2.7 min (12 k-points, bands at 22 k-points) to 5.7 min (36 k-points, bands at 38 k-points) on 16 vCPUs (AMD EPYC), summing to 12 min.", "r²SCAN+U single point with band energies (20 atoms, 32 k-points, bands at 1 k-point, spin-polarised): 20 s on 4 vCPUs (AMD EPYC).", "HSE06 single point with band energies (20 atoms, 32 k-points, bands at 5 k-points, spin-polarised): 51 s on 16 vCPUs (AMD EPYC).", "HSE06 single point, 3 runs (40 atoms, spin-polarised, cell with vacuum): from 18 min (6 k-points) to 55 min (16 k-points) on 16 vCPUs (AMD EPYC), summing to 93 min.", "r²SCAN+U single point (60 atoms, 16 k-points, spin-polarised, cell with vacuum): 4.4 min on 16 vCPUs (AMD EPYC).", "Together these used 39 vCPU-hours.", "These runs were for 3 cuts of its faces together."]}}